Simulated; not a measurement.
{"series": "A surface atom hands back one end group and leaves with two (the surface: Si(100)-(2×1), with one X on each dimer atom; the site: 1; the atom's end groups: X₃; the atom's bonds to the solid: 1; the earlier steps: 2 × HX; the group that moves: X)", "what_changes": "the halogen X", "about": "These values are gathered from the members' own records, and the series may have further members that aren't given here. A pair of members is compared in the methods that have both. The methods disagree on it if two put it in opposite orders, each by more than any stated margin, and it's otherwise too close to tell if one is within that margin. Signs are counted likewise. A percentage is null where the mean size is within the margin. Agreement between methods doesn't show that they're right.", "quantities": [{"quantity": "the barrier from the lowest earlier minimum on the surface to the saddle, in eV", "methods_and_checks": ["Plane-wave PAW DFT on slabs in the DFT code, with no zero-point terms. A learned potential proposed the structures, r²SCAN+rVV10 converged them, and any other method is a single point on those. Against seven measured activation energies of eliminations from silanes, halodisilanes and germanes in the gas, r²SCAN+rVV10 with zero-point terms was off by 0.18 eV on average (8%), and missed our mark on the changes between like reactions (0.28 eV off, or about 100% of their mean size). On those molecules ωB97M-V (7%) and CCSD(T) (5%) met our marks. Taking SiF₂, SiCl₂, GeCl₂ or GeBr₂ out of a whole dimer on a perfect (100) terrace needed about twice the energy that their measured desorption temperatures imply (2.1 eV or 93% more, for an assumed prefactor of 10¹⁴ per second), which missed our mark, so a real face probably loses them by another route. RPBE has no dispersion term, so can put a state that dispersion binds, as it does a large adsorbed molecule, far too high. The methods' agreement is therefore also counted without it. A value “on a cluster” is a hybrid's on the slab, corrected to the named method on a cluster that is cut from it, and so isn't independent of that hybrid's."], "members": [{"member": "Cl", "note": "Its own record lists a doubt. Earlier steps left its group in a pit, and the value includes the relief of any strain there. Its layer is crowded, and the value includes that strain or its relief.", "r²SCAN+rVV10": 1.71, "CCSD(T) on a cluster": 1.93, "HSE06-D3(BJ)": 1.69, "rev-vdW-DF2": 1.44, "RPBE": 1.41, "ωB97M-V": 1.78}, {"member": "Br", "note": "Its own record lists a doubt. Earlier steps left its group in a pit, and the value includes the relief of any strain there. Its layer is crowded, and the value includes that strain or its relief.", "r²SCAN+rVV10": 1.23, "CCSD(T) on a cluster": 1.46, "HSE06-D3(BJ)": 1.34, "rev-vdW-DF2": 0.99, "RPBE": 0.77, "ωB97M-V on a cluster": 1.37}], "agreement": {"margin": 0.03, "all methods but CCSD(T) on a cluster and RPBE and ωB97M-V on a cluster": {"on_each_member's_sign": {"agree": 2, "disagree": 0}, "on_each_pair's_order": {"agree": 1, "disagree": 0}}, "all methods": {"on_each_member's_sign": {"agree": 2, "disagree": 0}, "on_each_pair's_order": {"agree": 1, "disagree": 0}}, "HSE06-D3(BJ) against r²SCAN+rVV10": {"on_each_member's_sign": {"agree": 2, "disagree": 0}, "on_each_pair's_order": {"agree": 1, "disagree": 0}, "mean_difference": 0.045, "mean_absolute_difference_as_percent_of_the_mean_size": 4.4, "mean_absolute_difference_in_changes_between_members_as_percent_of_their_mean_size": 27.1}, "rev-vdW-DF2 against r²SCAN+rVV10": {"on_each_member's_sign": {"agree": 2, "disagree": 0}, "on_each_pair's_order": {"agree": 1, "disagree": 0}, "mean_difference": -0.255, "mean_absolute_difference_as_percent_of_the_mean_size": 17.3, "mean_absolute_difference_in_changes_between_members_as_percent_of_their_mean_size": 6.3}, "CCSD(T) on a cluster against r²SCAN+rVV10": {"on_each_member's_sign": {"agree": 2, "disagree": 0}, "on_each_pair's_order": {"agree": 1, "disagree": 0}, "mean_difference": 0.225, "mean_absolute_difference_as_percent_of_the_mean_size": 15.3, "mean_absolute_difference_in_changes_between_members_as_percent_of_their_mean_size": 2.1}, "RPBE against r²SCAN+rVV10": {"on_each_member's_sign": {"agree": 2, "disagree": 0}, "on_each_pair's_order": {"agree": 1, "disagree": 0}, "mean_difference": -0.38, "mean_absolute_difference_as_percent_of_the_mean_size": 25.9, "mean_absolute_difference_in_changes_between_members_as_percent_of_their_mean_size": 33.3}}}, {"quantity": "the largest rise on the whole way from the reactants to the products, any desorption included, in eV", "methods_and_checks": ["Plane-wave PAW DFT on slabs in the DFT code, with no zero-point terms. A learned potential proposed the structures, r²SCAN+rVV10 converged them, and any other method is a single point on those. Against seven measured activation energies of eliminations from silanes, halodisilanes and germanes in the gas, r²SCAN+rVV10 with zero-point terms was off by 0.18 eV on average (8%), and missed our mark on the changes between like reactions (0.28 eV off, or about 100% of their mean size). On those molecules ωB97M-V (7%) and CCSD(T) (5%) met our marks. Taking SiF₂, SiCl₂, GeCl₂ or GeBr₂ out of a whole dimer on a perfect (100) terrace needed about twice the energy that their measured desorption temperatures imply (2.1 eV or 93% more, for an assumed prefactor of 10¹⁴ per second), which missed our mark, so a real face probably loses them by another route. RPBE has no dispersion term, so can put a state that dispersion binds, as it does a large adsorbed molecule, far too high. The methods' agreement is therefore also counted without it. A value “on a cluster” is a hybrid's on the slab, corrected to the named method on a cluster that is cut from it, and so isn't independent of that hybrid's."], "members": [{"member": "Cl", "note": "Its own record lists a doubt. Earlier steps left its group in a pit, and the value includes the relief of any strain there. Its layer is crowded, and the value includes that strain or its relief.", "r²SCAN+rVV10": 1.71, "CCSD(T) on a cluster": 1.93, "HSE06-D3(BJ)": 1.69, "rev-vdW-DF2": 1.44, "RPBE": 1.41, "ωB97M-V": 1.78}, {"member": "Br", "note": "Its own record lists a doubt. Earlier steps left its group in a pit, and the value includes the relief of any strain there. Its layer is crowded, and the value includes that strain or its relief.", "r²SCAN+rVV10": 1.23, "CCSD(T) on a cluster": 1.46, "HSE06-D3(BJ)": 1.34, "rev-vdW-DF2": 0.99, "RPBE": 0.77, "ωB97M-V on a cluster": 1.37}], "agreement": {"margin": 0.03, "all methods but CCSD(T) on a cluster and RPBE and ωB97M-V on a cluster": {"on_each_member's_sign": {"agree": 2, "disagree": 0}, "on_each_pair's_order": {"agree": 1, "disagree": 0}}, "all methods": {"on_each_member's_sign": {"agree": 2, "disagree": 0}, "on_each_pair's_order": {"agree": 1, "disagree": 0}}, "HSE06-D3(BJ) against r²SCAN+rVV10": {"on_each_member's_sign": {"agree": 2, "disagree": 0}, "on_each_pair's_order": {"agree": 1, "disagree": 0}, "mean_difference": 0.045, "mean_absolute_difference_as_percent_of_the_mean_size": 4.4, "mean_absolute_difference_in_changes_between_members_as_percent_of_their_mean_size": 27.1}, "rev-vdW-DF2 against r²SCAN+rVV10": {"on_each_member's_sign": {"agree": 2, "disagree": 0}, "on_each_pair's_order": {"agree": 1, "disagree": 0}, "mean_difference": -0.255, "mean_absolute_difference_as_percent_of_the_mean_size": 17.3, "mean_absolute_difference_in_changes_between_members_as_percent_of_their_mean_size": 6.3}, "CCSD(T) on a cluster against r²SCAN+rVV10": {"on_each_member's_sign": {"agree": 2, "disagree": 0}, "on_each_pair's_order": {"agree": 1, "disagree": 0}, "mean_difference": 0.225, "mean_absolute_difference_as_percent_of_the_mean_size": 15.3, "mean_absolute_difference_in_changes_between_members_as_percent_of_their_mean_size": 2.1}, "RPBE against r²SCAN+rVV10": {"on_each_member's_sign": {"agree": 2, "disagree": 0}, "on_each_pair's_order": {"agree": 1, "disagree": 0}, "mean_difference": -0.38, "mean_absolute_difference_as_percent_of_the_mean_size": 25.9, "mean_absolute_difference_in_changes_between_members_as_percent_of_their_mean_size": 33.3}}}, {"quantity": "the reaction energy, in eV", "methods_and_checks": ["Plane-wave PAW DFT on slabs in the DFT code, with no zero-point terms. A learned potential proposed the structures, r²SCAN+rVV10 converged them, and any other method is a single point on those. Against seven measured activation energies of eliminations from silanes, halodisilanes and germanes in the gas, r²SCAN+rVV10 with zero-point terms was off by 0.18 eV on average (8%), and missed our mark on the changes between like reactions (0.28 eV off, or about 100% of their mean size). On those molecules ωB97M-V (7%) and CCSD(T) (5%) met our marks. Taking SiF₂, SiCl₂, GeCl₂ or GeBr₂ out of a whole dimer on a perfect (100) terrace needed about twice the energy that their measured desorption temperatures imply (2.1 eV or 93% more, for an assumed prefactor of 10¹⁴ per second), which missed our mark, so a real face probably loses them by another route. RPBE has no dispersion term, so can put a state that dispersion binds, as it does a large adsorbed molecule, far too high. The methods' agreement is therefore also counted without it. A value “on a cluster” is a hybrid's on the slab, corrected to the named method on a cluster that is cut from it, and so isn't independent of that hybrid's."], "members": [{"member": "Cl", "note": "Its own record lists a doubt. Earlier steps left its group in a pit, and the value includes the relief of any strain there. Its layer is crowded, and the value includes that strain or its relief.", "r²SCAN+rVV10": 1.4, "CCSD(T) on a cluster": 1.37, "HSE06-D3(BJ)": 1.51, "rev-vdW-DF2": 1.06, "RPBE": -0.22, "ωB97M-V": 1.27}, {"member": "Br", "note": "Its own record lists a doubt. Earlier steps left its group in a pit, and the value includes the relief of any strain there. Its layer is crowded, and the value includes that strain or its relief.", "r²SCAN+rVV10": 0.55, "CCSD(T) on a cluster": 0.72, "HSE06-D3(BJ)": 0.88, "rev-vdW-DF2": 0.25, "RPBE": -1.33, "ωB97M-V on a cluster": 0.6}], "agreement": {"margin": 0.03, "all methods but CCSD(T) on a cluster and RPBE and ωB97M-V on a cluster": {"on_each_member's_sign": {"agree": 2, "disagree": 0}, "on_each_pair's_order": {"agree": 1, "disagree": 0}}, "all methods": {"on_each_member's_sign": {"agree": 0, "disagree": 2}, "on_each_pair's_order": {"agree": 1, "disagree": 0}}, "HSE06-D3(BJ) against r²SCAN+rVV10": {"on_each_member's_sign": {"agree": 2, "disagree": 0}, "on_each_pair's_order": {"agree": 1, "disagree": 0}, "mean_difference": 0.22, "mean_absolute_difference_as_percent_of_the_mean_size": 22.6, "mean_absolute_difference_in_changes_between_members_as_percent_of_their_mean_size": 25.9}, "rev-vdW-DF2 against r²SCAN+rVV10": {"on_each_member's_sign": {"agree": 2, "disagree": 0}, "on_each_pair's_order": {"agree": 1, "disagree": 0}, "mean_difference": -0.32, "mean_absolute_difference_as_percent_of_the_mean_size": 32.8, "mean_absolute_difference_in_changes_between_members_as_percent_of_their_mean_size": 4.7}, "CCSD(T) on a cluster against r²SCAN+rVV10": {"on_each_member's_sign": {"agree": 2, "disagree": 0}, "on_each_pair's_order": {"agree": 1, "disagree": 0}, "mean_difference": 0.07, "mean_absolute_difference_as_percent_of_the_mean_size": 10.3, "mean_absolute_difference_in_changes_between_members_as_percent_of_their_mean_size": 23.5}, "RPBE against r²SCAN+rVV10": {"on_each_member's_sign": {"agree": 0, "disagree": 2}, "on_each_pair's_order": {"agree": 1, "disagree": 0}, "mean_difference": -1.75, "mean_absolute_difference_as_percent_of_the_mean_size": 179.5, "mean_absolute_difference_in_changes_between_members_as_percent_of_their_mean_size": 30.6}}}]}